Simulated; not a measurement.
{"formula": "LaNiPdSnAs", "space_group": "P4/nmm", "property": "Bader charges", "method": {"name": "r²SCAN, with Bader's analysis of the density", "program": "our DFT code", "known_error": "In our tests on over 100 crystals, our DFT code's and VASP's mean charges of an element differed by 0.01 e in the median, and by about 0.3 e at most, in perchlorates, where our DFT code's match a calculation with all the electrons."}, "notes": ["A Bader charge is not an oxidation state: in a salt it's usually smaller, and in an alloy it also counts how the atoms share the space.", "Our own script averages the atoms' charges, and gives any maximum of the density on a bond between two like atoms of a non-metal or metalloid to those atoms.", "Electrons between the atoms, as in an electride, count as an atom's unless the density has a maximum there.", "The values leave out spin–orbit coupling."], "values": {"mean_charges_e": {"La": 1.57, "Ni": -0.22, "Pd": -0.73, "Sn": -0.01, "As": -0.61}, "mean_basin_volumes_Å3": {"La": 21.8, "Ni": 13.9, "Pd": 21.3, "Sn": 22.7, "As": 19.7}}, "structure": {"origin_choice": 2, "cell": {"a": 4.464, "c": 9.978}, "sites": [["La", "2c", 0.25, 0.25, 0.2721], ["Ni", "2c", 0.25, 0.25, 0.5926], ["Pd", "2a", 0.75, 0.25, 0], ["Sn", "2c", 0.25, 0.25, 0.852], ["As", "2b", 0.75, 0.25, 0.5]], "relaxed_in": "r²SCAN", "starting_structure": "a calculated one from the Open Quantum Materials Database"}, "ground_state": {"method": "r²SCAN", "program": "our DFT code", "energy_above_hull_meV_per_atom": 72, "magnetic_order": "none"}, "run_times": {"this_property": ["Our DFT code, r²SCAN single point with Bader charges (10 atoms, 432 k-points): 41 s on 4 vCPUs (AMD EPYC)."]}}